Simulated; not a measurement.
{"formula": "Sc2CuAl3", "space_group": "P6_3/mmc", "property": "optical response and colour of a metal", "method": {"name": "r²SCAN", "program": "dft", "known_error": "In our tests on 21 metals, its reflectance near 633 nm missed the measured one by 4 percentage points in the median, but by 19 to 28 in copper, TiN and AuAl₂, and in an earlier test by 38 in VN."}, "notes": ["The spectrum is that of independent particles, without local fields or spin–orbit coupling. The free electrons' damping isn't calculated, but taken as 0.1 eV. The transitions between bands are smeared by 0.1 eV, and their lifetimes, which would smooth peaks and dips, are left out.", "A reflectance is a flat surface's at normal incidence, and the colour is that of its mirror reflection in daylight. They and ε are means over polarisations. The film is free-standing and has that mean ε, and the sunlight is AM1.5G. The sphere is far smaller than the wavelength, and a value for a range is a mean over photon energy.", "The lowest plasmon is taken as the first energy at which ε₁ rises through zero with an ε₂ under 2, or under 5 if that zero is sharp. The strongest peak of energy loss can lie far higher. Over 8 eV ε₁ often grazes zero, so the plasmon can be many eV wide, and another zero could have counted. Its energy hasn't been tested against measurement."], "caution": "The crystal's structure or ground state is in some doubt; see the notes after the results.", "values": {"unscreened_plasma_energy_of_free_electrons_eV": 3.62, "least_unscreened_plasma_energy_over_polarisations_eV": 3.5, "polarisation_of_plasmon_and_onset": "none, as they are those of the mean ε", "lowest_plasmon_eV": 15.14, "interband_onset_eV": null, "reflectance_percent": {"450 nm": 49, "550 nm": 54, "633 nm": 56, "650 nm": 56}, "permittivity_at_633_nm": {"ε1": -2.3, "ε2": 19}, "interband_ε2": {"0.5 eV": 92, "0.75 eV": 49, "1 eV": 21, "1.25 eV": 18, "1.5 eV": 26, "2 eV": 19, "3 eV": 12, "5 eV": 11}, "plasmonic_quality_−ε1/ε2_at_633_nm": 0.12, "colour_CIELAB": {"L*": 79, "a*": -2, "b*": 4, "C*": 5}, "sunlight_absorbed_by_an_opaque_piece_percent": 41, "daylight_through_a_10_nm_film_percent": 24, "width_of_hyperbolic_range_eV": 0.0, "absorption_of_a_small_sphere_in_water_um2_per_um3": {"400 to 700 nm": 17, "700 to 1350 nm": 6.0}, "mean_interband_ε2_from_800_to_2500_nm": 36}, "structure": {"cell": {"a": 5.327, "c": 8.307}, "sites": [["Sc", "4f", "1/3", "2/3", 0.0665], ["Cu", "2a", 0, 0, 0], ["Al", "6h", 0.8321, 0.6642, 0.25]], "relaxed_in": "r²SCAN", "starting_structure": "a calculated one from the Alexandria database"}, "ground_state": {"method": "r²SCAN", "program": "dft", "energy_above_hull_meV_per_atom": 6, "magnetic_order": "none"}, "notes_on_the_results": {"notes": ["The free electrons' plasma energy is 3.62 eV (3.5 across c and 3.9 along c). The mean ε₁ first rises through zero at 1.26 eV, but with an ε₂ of 19 that is too damped to count as a plasmon. The lowest zero that is sharp, or has little loss, is the plasmon at 15.14 eV.", "Up to 8 eV, the mean ε₂ of the transitions between bands has a local peak of 26 at 1.6 eV. It is already over 1 at 0.3 eV, the lowest energy that is looked at, so no onset is given. A clear window, in which it stays under 1 just above the plasmon, is looked for only where the plasmon lies under 5 eV.", "At 633 nm, depending on the polarisation, it reflects 55% across c and 57% along c, a contrast of 3 points by the unrounded values.", "The absorption of a small sphere of it in water has no strong, clear peak between 0.5 and 5 eV, but rises to 49 μm² per μm³ by 5 eV. The sphere's plasmon needs ε₁ near −3.5 and a small ε₂.", "From 2.96 eV to 3.51 eV, ε₁ is negative for one polarisation and positive for another, and that is the widest of several such stretches. But to count as hyperbolic it has to be larger in size than ε₂ in both, and no such range is 0.05 eV wide. Within that stretch it comes nearest at 3.12 eV, where ε is −1.1 + 12i across c and 1.1 + 10i along c.", "The remaining notes are on the crystal's structure and ground state.", "The crystal lies 6 meV per atom above another structure of this formula, one from our own calculations in space group R-3m."]}, "run_times": {"this_property": ["r²SCAN single point with independent-particle optics (12 atoms, 384 k-points, 135 bands, k·p interpolation between the k-points): 92 s on 4 vCPUs (AMD EPYC)."]}}